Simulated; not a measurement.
{"film": "amorphous Ga–Zn oxide (Ga:Zn = 1:1)", "defect": "an oxygen vacancy", "method": "Plane-wave PAW DFT in VASP 6.6.1, with the potentials In_d, Ga_d_GW, Zn, O and H, at 450 eV, in a periodic amorphous cell of about 72 metal atoms, made self-consistent at the one k-point (¼, ¼, ¼). Each run begins with a rough one in PBEsol, which in a charged cell gives a BRMIX warning, as it starts from neutral atoms. Every run is a single point at a structure that r²SCAN relaxed in our DFT code, in a cell that a learned potential had quenched. A defect's structure is a minimum from a search about one site. It needn't be the lowest there, nor its charge the stable one. The cell has one defect for about 100 O, and a uniform background cancels any charge. Its O are matched to the perfect film's by the least movement, which also names any vacant site, and a distance from the defect is from the nearest of that site and its H. r²SCAN and LAK are meta-GGAs, and HSE06 is a screened hybrid. A shift is a core electron's binding energy, as XPS sees it, less its element's mean in the perfect cell. An initial-state shift has no hole, and is that of the depth of r²SCAN's 1s level, for the metals too. A shift with the hole comes from the cost in total energy of taking an electron from one atom's O 1s, In 3d, Ga 2p or Zn 2p shell and out of the cell, while the valence electrons relax, without spin, and the atoms and the other core electrons are held. That cost less the 1s level's depth is set against its mean over eight O, or two atoms of that metal, drawn at random from the perfect cell, and the difference is added to the initial-state shift. A defect's cell is aligned with the perfect one on the levels of the half of the atoms that lie furthest from the defect. The atoms described are any hydroxyl's O, the nearest metal to any H on metal and, where electrons are trapped, the nearby metal or pair of metals whose spheres gain most s electrons in r²SCAN. Beside an H, those must also match the metals that hold the electrons in our DFT code. If that leaves no O or no metal, the most changed one is added, which is that within 4 Å whose 1s level the defect moves most, up or down. In, Ga and Zn count as bonded to O within 2.65, 2.35 and 2.5 Å, and to H within 2.45, 2.2 and 2.25, and H to O within 1.3.", "film's_making": "The film is modelled by 8 cubic, periodic and stoichiometric cells of 162 atoms, with no surface and no hydrogen of their own. A learned potential cooled each from a melt, at 10 K/ps from 1,900 to 700 K, at no pressure. r²SCAN relaxed the cells to zero pressure, though a cube keeps a shear stress of about 1 GPa, and aged them: it put a vacancy (neutral, and +2) or a proton at each O, or a hydride beside each metal atom, relaxed, undid that and relaxed again, and kept any form that was over 0.04 eV lower with no O–O or metal–metal bond. A wider search can still find lower ones. A sputtered or ALD film isn't made so, and its structure may differ.", "known_errors": "An initial-state shift can have the wrong sign beside a defect: in our first 450 or so defects, r²SCAN's hole added 0.4 to 1.0 eV at a hydroxyl, and took 0.3 to 1.0 eV from a metal with trapped electrons, 0.2 ± 0.1 from a hydride's metal and 0.1 ± 0.2 from an O beside a vacancy. Beside a charged defect that was alone, with no free carriers, the shifts would be roughly 0.2 eV higher for each positive charge and lower for each negative one, which can be 100% of them, and that isn't added. The few drawn atoms leave the zero of the shifts with a hole unsure by about 0.04 eV, or 8% of a shift of 0.5 eV. In five defects' cells, a cutoff of 600 eV or four k-points moved r²SCAN's shifts by at most 0.01 eV, or 2% of their mean size. Between gases, such shifts were within about 5% of those of PySCF with all electrons, though each metal had only two or three gases. No larger cell was tried, and no second code has repeated a film.", "lab_check": "Against hydroxyls' measured O 1s shifts in eight crystalline hydroxides and oxyhydroxides, r²SCAN's were 14% (0.16 eV) off on average, mostly too small, which passes our bar of 25%. LAK's and HSE06's were 12% off. In amorphous InGaZnO₄, ZnGa₂O₄ and ZnAl₂O₄, seven separations of O 1s from a metal's line, less the same in that metal's own oxide, were 92% (0.23 eV) off in r²SCAN, which misses that bar, though the sources themselves scatter by 0.1 to 0.3 eV. The shifts of metal–metal bonds in GaSe and InSe had the right sign and were 33% too small, but are too few for a test. No shift at a vacancy or a hydride was checked.", "series": "XPS shifts: oxygen vacancies in amorphous Ga–Zn oxide (Ga:Zn = 1:1)", "cell": {"name": "cell 5, site 79", "atoms_with_no_defect": "Ga36 Zn36 O90", "side_Å": 12.7, "film's_density_g/cm³": 5.17}, "charge": "+2", "metals_about_the_vacant_site_in_the_perfect_film": "Ga2Zn", "atoms_within_4_Å_of_the_defect_or_described_below,_by_their_numbers_in_this_cell,_xyz_in_Å": "the vacant site: 0.00 0.00 0.00; O 85: -0.90 0.46 -1.27; Ga 22: -1.25 -1.26 -0.92; O 78: -0.43 0.70 1.87; Ga 16: 0.28 -0.97 1.83; Zn 67: -1.40 1.55 0.31; Ga 32: 0.66 1.44 -1.52; O 146: -0.14 -2.21 0.52; O 83: 2.07 0.70 -0.66; O 144: -0.04 2.78 -0.37; O 142: -0.14 -2.08 -2.16; O 72: 2.04 -1.25 2.07; Ga 20: 0.95 -2.92 -0.89; Zn 64: 2.69 1.50 0.96; O 104: -2.75 -1.71 -0.10; O 132: -3.22 1.27 0.40; Zn 57: 3.26 -0.69 -1.36; Ga 34: 0.39 1.61 3.28; O 148: 2.66 -2.44 -0.72; O 140: 0.42 1.95 -3.28; O 82: -0.47 -1.85 3.34; Zn 48: -3.74 -0.49 0.99; O 145: 1.90 2.31 2.54", "about_this_form": ["A wider search in r²SCAN has since found a lower form at this site and charge.", "The film doesn't go back once this defect is undone, so its changes include a lasting rearrangement."], "atoms": [{"line": "O 1s of atom 83", "is": "the most changed O within 4 Å", "neighbours_(and_how_many_O_each_metal_has)": "Ga at 1.81 Å (4 O), Zn at 1.91 Å (4 O), Zn at 1.96 Å (4 O)", "from_the_defect_Å": 2.28, "in_the_perfect_film": "Ga at 1.88 Å (4 O), Ga at 1.88 Å (4 O), Ga at 1.97 Å (5 O)", "moved_from_there_Å": 1.79, "initial-state_shift_in_r²SCAN_eV": -0.31, "of_which_the_change_from_the_perfect_film_eV": -0.97, "shift_with_the_hole_eV": {"r²SCAN": -0.33, "LAK": -0.34, "HSE06": -0.38}}, {"line": "Zn 2p of atom 57", "is": "the most changed metal within 4 Å", "neighbours": "O at 1.94, 1.96, 1.96 and 1.96 Å; nearest metal Ga at 3.11 Å", "from_the_defect_Å": 3.59, "in_the_perfect_film": "O at 1.92, 1.93, 1.97 and 2.13 Å; nearest metal Ga at 2.98 Å", "moved_from_there_Å": 1.63, "initial-state_shift_in_r²SCAN_eV": -0.69, "of_which_the_change_from_the_perfect_film_eV": -0.59, "shift_with_the_hole_eV": {"r²SCAN": -0.59, "LAK": -0.64, "HSE06": -0.62}}], "other_atoms_within_4_Å": {"columns": "the atom (and its neighbours), its distance from the defect in Å, its initial-state shift in r²SCAN, and the change in that from the perfect film, in eV", "rows": ["O 85 (Ga2Zn, was Ga3) 1.63 -0.25 -0.63", "Ga 22 (4 O) 1.99 0.11 0.21", "O 78 (Ga2Zn) 2.04 0.42 0.74", "Ga 16 (4 O, was 5 O) 2.09 0.42 0.41", "Zn 67 (4 O) 2.11 -0.11 0.08", "Ga 32 (4 O) 2.20 -0.12 -0.35", "O 146 (Ga3Zn, was Ga2Zn2) 2.28 0.77 0.40", "O 144 (Ga2Zn) 2.81 -0.14 -0.23", "O 142 (Ga2Zn2, was Ga2Zn) 3.00 0.33 0.24", "O 72 (Ga2Zn) 3.16 0.09 0.32", "Ga 20 (4 O) 3.19 0.24 0.17", "Zn 64 (4 O) 3.23 -0.12 -0.15", "O 104 (GaZn2) 3.24 -0.40 -0.05", "O 132 (GaZn2) 3.48 -0.62 -0.13", "Ga 34 (4 O) 3.68 0.10 0.50", "O 148 (Ga2Zn) 3.69 0.05 0.07", "O 140 (Ga2Zn, was GaZn2) 3.83 0.20 0.51", "O 82 (Ga3Zn, was Ga3) 3.84 0.80 0.41", "Zn 48 (4 O) 3.90 -0.45 -0.30", "O 145 (GaZn2) 3.93 -0.07 0.30"]}, "initial-state_shifts_in_r²SCAN_of_the_cell's_89_O": {"mean_change_from_the_perfect_film_of_the_13_within_4_Å_eV": 0.08, "greatest_eV": {"here": 1.2, "at_the_same_sites_in_the_perfect_film": 1.25}, "number_over_+0.8_eV": {"here": 4, "at_the_same_sites_in_the_perfect_film": 1}}, "rough_addition_to_the_shifts_beside_the_defect_if_it_were_alone,_with_no_background_or_free_carriers,_as_a_point_charge_in_the_film's_calculated_static_permittivity_eV": 0.49, "mean_seconds_for_one_hole_on_16_vCPUs,_with_the_last_two_starting_from_r²SCAN's_orbitals": {"the start in PBEsol": 196, "r²SCAN": 222, "LAK": 288, "HSE06": 1964}, "run_times": ["r²SCAN ground state, with core levels and field gradients, in VASP, 2 runs (161 to 162 atoms): 548 to 818 s each on 16 vCPUs (AMD EPYC).", "single points with a core hole in r²SCAN, then LAK, then HSE06, in VASP, 2 runs (161 atoms): 2,473 to 2,870 s each on 16 vCPUs (Intel Xeon).", "LAK ground state, with core levels and field gradients, in VASP (161 atoms): 601 s on 16 vCPUs (AMD EPYC).", "HSE06 ground state, with core levels and field gradients, in VASP (161 atoms): 3,009 s on 16 vCPUs (AMD EPYC)."]}